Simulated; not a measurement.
{"formula": "HfSe2", "space_group": "P-3m1", "property": "point defect", "of": {"defect": "As on Se's site"}, "method": {"name": "r²SCAN+rVV10 supercell at one k-point, searched from several starting structures in PBEsol, corrected for its size, and set against HSE06's band edges, with the energies of the states that are stable or nearly so from a larger supercell of 108 atoms", "program": "VASP 6.6.1, with our DFT code for the band edges and the permittivity, and pydefect 0.10.1 for the correction", "known_error": "Twenty-four acceptors' levels were 0.26 eV from measured ones on average, and mostly too deep; formation energies were 0.5 eV off for Schottky and Frenkel pairs, nearly all in halides, and a like calculation of neutral oxygen vacancies was 0.8 eV off; those tests had no larger supercell, with which 21 acceptors' error fell from 0.22 to 0.16 eV."}, "notes": ["Charges from +1 to −1 were calculated, in a supercell of 54 atoms whose images lie 11.3 Å apart. There, at one mean-value k-point, away from Γ, VASP relaxed eleven defect structures with PBEsol, and then, with r²SCAN+rVV10, the best at each charge that the defect held. A relaxation stops, often at its first step in the second functional, once it is predicted to gain under 4 meV more in the first or 8 meV in the second, and that gain is counted. One that runs out of steps may have up to 50 meV left. The size correction (after Kumagai and Oba) uses a static permittivity of 6 to 44 by axis.", "Only the nearest neighbours are listed, so longer bonds may be left out.", "The remaining notes are on the crystal's structure and ground state.", "With spin–orbit coupling a gap in r²SCAN+rVV10 is usually too narrow, so it needn't be nearer the real one than the gap without."], "caution": "Some of these results are doubtful; see the notes after them.", "values": {"host_band_gap_eV": 1.16, "stable_charges": [0, -1], "further_charges_may_be_stable": true, "transition_levels": [{"charges": "0/-1", "above_valence_band_eV": null, "below_conduction_band_eV": null}], "formation_energy_with_fermi_level_at_valence_band_top_eV": {"+1": 1.57, "0": null, "-1": 1.58}, "formation_energy_with_fermi_level_in_mid_gap_eV": 1.01, "growth_for_these_energies": {"favours_the_defect": "most", "chemical_potentials_from_elements_at_0_K_eV": {"As": -0.34, "Se": -1.31}, "in_equilibrium_with": ["solid HfAsSe from Alexandria"]}}, "structure": {"cell": {"a": 3.752, "c": 6.207}, "sites": [["Hf", "1a", 0, 0, 0], ["Se", "2d", "1/3", "2/3", 0.2511]], "relaxed_in": "r²SCAN+rVV10", "starting_structure": "a calculated one from the Materials Project"}, "ground_state": {"method": "r²SCAN+rVV10", "program": "our DFT code", "energy_above_hull_meV_per_atom": 0, "magnetic_order": "none"}, "notes_on_the_results": {"notes": ["Aligned by the mean electrostatic potential, HSE06's valence-band top lies 0.17 eV below r²SCAN+rVV10's, and its conduction-band bottom 0.18 eV above r²SCAN+rVV10's, whose gap is 0.81 eV with the supercell's settings. These values leave out spin–orbit coupling, which narrows the ground state's gap by 0.18 eV. Unless it is said below, a deep level stays put while those edges move, so its depth changes by that edge's shift.", "With r²SCAN+rVV10, VASP also relaxed the states that are stable or nearly so in a larger supercell, of 108 atoms whose images lie 14.4 Å apart, and corrected them likewise. That changed their energies by −0.20 eV at +1, −0.08 eV at 0, +0.02 eV at 0 with the hole trapped and −0.07 eV at −1. The results include those changes, while the structures and any other state's energy are the first cell's. Counting from the valence-band top, the first cell alone gave (0/−1) at 0.25 eV.", "The level (0/−1) isn't settled: at a charge of 0, the search for a trapped hole found only one that has at most a quarter of its orbital on any one atom, and whose depth this method can't give. Whatever that state's energy, the charges +1 and −1 cross 0.01 eV above the valence-band top and 1.15 eV below the conduction-band bottom, so the acceptor level is at least that deep. It isn't known whether the defect can turn positive.", "At a charge of −1, it has 3 Hf at 2.61 Å, where Se had 3 Hf at 2.67 Å.", "At a charge of +1 it or the atoms near it can rearrange, but the best such structure that was found misses being stable by 0.00 eV where it comes nearest: it has 3 Hf at 2.59 to 2.82 Å and 1 Se at 2.72 Å, where Se had 3 Hf at 2.67 Å, and lies 0.5 Å off the site.", "These further numbers aren't settled. A state at a charge of 0 isn't counted, since a carrier might trap itself more deeply. If it is counted, then by r²SCAN+rVV10's own states, at +1, 0 and −1, (0/−1) lies 0.20 eV above the valence-band top. At a charge of 0 the search for a trapped hole found one that is bound by 0.25 eV, but only 22% of it lies on its leading atom. The distortion that traps the hole costs 0.24 eV, so that its light would peak at 0.67 eV.", "These numbers aren't settled, and are only for information. With the Fermi level at the valence-band top, the formation energy came out at 1.57 eV or less at a charge of 0. A bound isn't a run's energy, but that of the next charge with a weakly bound carrier added.", "The remaining notes are on the crystal's structure and ground state.", "At its size, the gap in r²SCAN+rVV10 is typically 20 to 40% too narrow, by our tests, and can be under half the real one."]}, "run_times": {"this_property": ["Our DFT code, r²SCAN single point, 2 runs (3 atoms): 5 s (144 k-points) and 8 s (600 k-points) on 4 vCPUs (AMD EPYC).", "Our DFT code, r²SCAN single point with band energies, 4 runs (3 atoms): from 5 s (320 k-points, bands at 15 k-points) to 7 s (320 k-points, bands at 207 k-points) on 4 vCPUs (AMD EPYC), summing to 23 s.", "Our DFT code, HSE06 single point with band energies (3 atoms, 243 k-points, bands at 4 k-points): 40 s on 16 vCPUs (AMD EPYC).", "Our DFT code, r²SCAN DFPT Γ-point phonons, permittivity and Born charges with their ground state (3 atoms, 243 k-points, 1,125-point k-mesh for the density and further k-points of its own for the field's response): 58 s on 4 vCPUs (AMD EPYC).", "pydefect, finite-size charge corrections, 19 runs: 2 to 3 s each on 4 vCPUs (Intel Xeon), summing to 43 s.", "Its runs, timed or not, include those on the perfect crystal, and any on an element, but not those behind its hull of competing phases."]}}